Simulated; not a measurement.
{"formula": "C5H4ClNO2", "space_group": "P2_1/c", "property": "Bader charges", "method": {"name": "r²SCAN+rVV10, with Bader's analysis of the density", "program": "our DFT code", "known_error": "In our tests on over 100 crystals, our DFT code's and VASP's mean charges of an element differed by 0.01 e in the median, and by about 0.3 e at most, in perchlorates, where our DFT code's match a calculation with all the electrons."}, "notes": ["Sites are numbered by element in the order of the structure's list, and are given only where an element's atoms differ by 0.05 e or more.", "A Bader charge is not an oxidation state: in a salt it's usually smaller, and in an alloy it also counts how the atoms share the space.", "Our own script averages the atoms' charges, and gives any maximum of the density on a bond between two like atoms of a non-metal or metalloid to those atoms.", "The remaining notes are on the crystal's structure and ground state.", "In a crystal of molecules, the gap in r²SCAN+rVV10 was typically 35 to 45% narrower than by G₀W₀ in our tests."], "values": {"mean_charges_e": {"C": 0.53, "H": 0.35, "O": -1.24, "N": -1.35, "Cl": -0.19}, "charges_of_unlike_sites_e": {"C1": 0.01, "C2": 1.32, "C3": -0.02, "C4": 0.62, "C5": 0.71, "H1": 0.1, "H2": 0.55, "H3": 0.09, "H4": 0.65}, "mean_basin_volumes_Å3": {"C": 8.6, "H": 4.0, "O": 16.2, "N": 13.1, "Cl": 30.6}}, "structure": {"cell": {"a": 4.191, "b": 10.288, "c": 13.6, "beta": 107.64}, "sites": [["C", "4e", -0.0082, 0.0471, 0.2482], ["C", "4e", 0.0223, 0.525, 0.1503], ["C", "4e", 0.1875, 0.1446, 0.2291], ["C", "4e", 0.3579, 0.2037, 0.4053], ["C", "4e", 0.3757, 0.2278, 0.3077], ["H", "4e", 0.1505, 0.0163, 0.8127], ["H", "4e", 0.1723, 0.0896, 0.5007], ["H", "4e", 0.2033, 0.16, 0.1519], ["H", "4e", 0.4528, 0.1352, 0.7227], ["O", "4e", 0.1978, 0.0619, 0.6243], ["O", "4e", 0.43, 0.676, 0.7089], ["N", "4e", 0.1704, 0.1055, 0.4244], ["Cl", "4e", 0.4279, 0.704, 0.491]], "relaxed_in": "r²SCAN+rVV10", "starting_structure": "a measured one from the Crystallography Open Database"}, "ground_state": {"method": "r²SCAN+rVV10", "program": "our DFT code", "energy_above_hull_meV_per_atom": 276, "magnetic_order": "none"}, "notes_on_the_results": {"notes": ["The basins leave out 4% of the cell, where the density is under 0.001 electrons per bohr³.", "The remaining notes are on the crystal's structure and ground state.", "Its volume ends 6% smaller than in the measured structure from which it began. The calculation leaves out thermal and zero-point expansion."]}, "run_times": {"this_property": ["Our DFT code, r²SCAN+rVV10 single point with Bader charges (52 atoms, 72 k-points): 37 s on 16 vCPUs (Intel Xeon)."]}}